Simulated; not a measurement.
{"formula": "Ir5Sn7", "space_group": "I4mm", "property": "phonon-limited electrical resistivity", "method": {"name": "Harmonic phonons and their coupling to the electrons by linear response in r²SCAN, without spin–orbit coupling, and then the Boltzmann equation, whose result our own script scales to the converged plasma energy", "program": "dft", "known_error": "In our tests it gave 0.35 to 1.6 times the measured resistivities of 37 compounds, and typically 0.85 times."}, "notes": ["The mesh of phonons stands for a supercell 13 Å wide. The electrons' smearing of 0.4 eV, with which the phonons were calculated, can hide a weak charge-density wave. For the sums over the Fermi surface, the phonons and their coupling were interpolated onto a much denser mesh.", "The resistivity that is given without an axis is the inverse of the conductivity's mean over directions, the mean free path is a mean too, and the plasma energy a root mean square.", "The mean free path isn't scaled to the converged plasma energy, and its convergence with the mesh for the Fermi surface wasn't checked. With an eighth of the points on the mesh for the Fermi surface, the resistivity comes out within 1%, and the wire's differs by under 1%. The full mesh's density of states is within 3% of the converged one. The phonons' own mesh wasn't refined.", "Spin–orbit coupling is left out, which may matter with Ir.", "In our tests on 20 superconductors, λ in r²SCAN was typically 1.5 times the value inferred from experiment."], "caution": "Some of these results are doubtful; see the notes after them.", "values": {"resistivity_300K_microohm_cm": 64, "resistivity_by_axis_300K_microohm_cm": {"a": 55, "c": 95}, "resistivity_rise_300K_percent_per_K": 0.35, "resistivity_77K_microohm_cm": 13, "resistivity_of_8nm_wire_along_best_of_three_axes_300K_microohm_cm": 82, "current_weighted_mean_free_path_300K_nm": 5.1, "drude_lifetime_300K_fs": 11, "electronic_thermal_conductivity_by_wiedemann_franz_300K_W_per_m_K": 12, "plasma_energy_eV": 2.7, "plasma_energy_by_axis_eV": {"a": 2.9, "c": 2.1}, "root_mean_square_fermi_speed_1e6_m_per_s": 0.4, "states_of_both_spins_at_fermi_level_per_eV_per_atom": 0.35, "electron_phonon_coupling_lambda": 0.39, "transport_electron_phonon_coupling": 0.41, "phonon_energy_below_which_half_of_the_transport_coupling_lies_meV": 11, "phonon_energy_below_which_half_of_the_resistivity_at_77K_lies_meV": 9.6}, "structure": {"cell": {"a": 8.577, "c": 6.503}, "sites": [["Ir", "2a", 0, 0, 0], ["Ir", "8d", 0.2448, 0, 0.3243], ["Sn", "2a", 0, 0, 0.5998], ["Sn", "4b", 0, 0.5, 0.085], ["Sn", "8c", 0.2149, 0.2149, 0.9937]], "relaxed_in": "r²SCAN", "starting_structure": "a calculated one from the Materials Project"}, "ground_state": {"method": "r²SCAN", "program": "dft", "energy_above_hull_meV_per_atom": 3, "magnetic_order": "none"}, "notes_on_the_results": {"notes": ["A separate calculation in PBEsol, with spin–orbit coupling, gave 100 μΩ cm at 300 K, so either value may be well off.", "In μΩ cm, the resistivity is 1207 times the transport coupling, λ_tr, over the square of the plasma energy in eV, times 0.98 for how fully 300 K excites the phonons, and times 0.97 for the rest: the current favours the states that scatter least, and the bands change within kT of the Fermi level. The rise with temperature and the value at 77 K are by Ziman's formula, which at 77 K lay 10 to 80% above the full Boltzmann equation in our tests.", "The wire is a square one along b, the best of three directions at right angles, whose walls scatter every electron diffusely. Wires in other directions may differ: in our two tests on cubic metals, they gave up to 7% more in NiAl, and about twice as much in ReO₃."]}, "run_times": {"this_property": ["r²SCAN single point, 2 runs (12 atoms): 13 s (45 k-points) and 41 s (360 k-points) on 4 vCPUs (Intel Xeon).", "r²SCAN relaxation (12 atoms, 192 k-points, 2 steps): 16 s on 16 vCPUs (Intel Xeon).", "r²SCAN DFPT electron–phonon coupling with its ground state, Boltzmann resistivity and Eliashberg equations (12 atoms, 6×6×6 k-mesh, 2×2×2 q-mesh, 14×14×14 fine k- and q-mesh): 30 min on 60 vCPUs (Intel Xeon).", "Together these used 30 vCPU-hours."]}}